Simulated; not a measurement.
{"formula": "CuGa3P2Se2", "space_group": "P-4m2", "property": "piezoelectric response", "method": {"name": "r²SCAN, from the Berry phases and stresses of strained cells, the Born charges and the vibrations at Γ, at 0 K", "program": "dft", "known_error": "In our tests of r²SCAN on three crystals like wurtzite, d₃₃ was 2 to 20% from the measured one, and a soft crystal's coefficients, or those whose electrons' and atoms' parts largely cancel, can be much further off."}, "notes": ["The coefficients are the independent ones of one domain, in Voigt's notation, with x along a and y in the plane of a and b. e is for a held strain, and d for a free crystal.", "The remaining notes are on the crystal's structure and ground state.", "r²SCAN puts Cu's and Ag's filled d levels too high, so such a compound's gap is typically 0.6 to 1.1 eV too narrow, and can close."], "caution": "Some of these results are doubtful; see the notes after them.", "values": {"largest_longitudinal_e_C_per_m2": 0.08, "largest_longitudinal_d_pC_per_N": 0.7, "largest_shear_d_pC_per_N": 1.2, "size_of_hydrostatic_d_pC_per_N": 0.0, "largest_longitudinal_g_mV_m_per_N": 6.8, "largest_thickness_coupling_k2_percent": 0.0, "largest_shear_thickness_coupling_k2_percent": 0.1, "largest_clamped_film_e31f_C_per_m2": 0.07, "largest_harvesting_figure_GPa": 0.0, "e_C_per_m2": {"e15": -0.07, "e31": -0.07}, "d_pC_per_N": {"d15": -1.2, "d31": -0.6}, "elastic_constants_GPa": {"C11": 146, "C12": 31.5, "C13": 59.1, "C33": 116, "C44": 53.3, "C66": 29.0}}, "structure": {"cell": {"a": 3.884, "c": 11.142}, "sites": [["Cu", "1a", 0, 0, 0], ["Ga", "1d", 0, 0, 0.5], ["Ga", "2f", 0.5, 0.5, 0.2578], ["P", "2g", 0, 0.5, 0.3783], ["Se", "2g", 0, 0.5, 0.8745]], "relaxed_in": "r²SCAN", "starting_structure": "a calculated one, made by putting other elements into a structure from the Materials Project or the Crystallography Open Database and relaxing it with the learned potential PET-OMat"}, "ground_state": {"method": "r²SCAN", "program": "dft", "energy_above_hull_meV_per_atom": 8, "magnetic_order": "none"}, "notes_on_the_results": {"notes": ["The longitudinal e is largest in size along (x, y, z) = (0.82, 0.00, 0.58), at −0.08 C/m². Of that, −0.82 comes from the electrons with the atoms held, and +0.74 from the atoms' shifts.", "A plate's most nearly longitudinal thickness vibration has a coupling k² of under 0.1%, however the plate is cut. A shear thickness vibration's k² is up to 0.1%, with the normal along a.", "In a film that its substrate holds in the plane, the transverse coefficient e₃₁,f, which is the charge on its faces for a stretch in the plane, is up to 0.07 C/m² in size, with the film's normal along c. The harvesting figure e₃₁,f²/ε is under 0.1 GPa.", "In size, the largest longitudinal d is 0.7 pC/N, along (x, y, z) = (0.82, 0.00, 0.58). The largest voltage coefficient g of a plate with electrodes on its faces, which is d over the free crystal's permittivity, both along its normal, is 6.8 mV m/N, along (x, y, z) = (0.81, 0.00, 0.58). The largest shear coefficient of any cut is 1.2 pC/N in size, with the field along a, and the shear in a plane that contains the field. The crystal isn't polar, so an equal pressure on all sides gives no polarisation.", "No total e here reaches 0.1 C/m², and two programs' values can differ by 0.02 C/m², so e and the figures that follow from it are rough."]}, "run_times": {"this_property": ["r²SCAN DFPT Γ-point phonons, permittivity and Born charges with their ground state (8 atoms, 128 k-points, 128-point k-mesh for the field's response in a reduced basis): 2.2 min on 16 vCPUs (AMD EPYC).", "r²SCAN single point with Berry-phase polarisation, 3 runs (8 atoms, 576 k-points): 58 s to 2.1 min each on 4 vCPUs, summing to 4.6 min.", "r²SCAN single point with Berry-phase polarisation, 2 runs (8 atoms, 576 k-points): 28 to 35 s each on 16 vCPUs (AMD EPYC).", "Together these used 70 vCPU-minutes."]}}